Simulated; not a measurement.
{"material": "amorphous Al₅₃Si₃₄Y₁₃ oxide", "family": "silicate glasses and oxynitrides", "design": {"base": "Al", "second": "Y", "second_percent": 13, "third": "Si", "third_percent": 34, "fourth": null, "fourth_percent": 0, "nitrogen": 0}, "nominal_atomic_percent": {"Al": 19.85, "O": 62.55, "Si": 12.73, "Y": 4.87}, "method": "One cell of this glass, which learned potentials quenched from the melt and DFT then relaxed. One cell's values scatter about the glass's. Springs kept the hot anions from pairing. So fast a quench leaves more disorder than a real glass has, and the composition may really crystallise or unmix. VASP then calculated the cells in r²SCAN+rVV10 at one k-point, without spin. A cell counts as relaxed if no force is over 0.15 eV/Å. A learned potential proposes how the ions follow a strain or a field, and directions in which it slides are pinned. That can leave one cell's modulus a fifth too high. The moduli are Voigt's averages, an upper bound. Neighbours are counted within 1.32 times the cation's usual distance to its three nearest anions, and their means are over the cations. The mean bond length averages each kind of bond's median. The formation energy is from the elements' crystals and molecules, whose runs had their own cutoff and k-meshes, with no correction. The electrons' responses are plain r²SCAN's. The spectrum is of independent electrons on a finer mesh, with the empty bands raised by HSE06's shift. Tauc's line is fitted where α is 30,000 to 200,000 per cm, and no gap is given where it ends well below the cells' lowest transitions. The index is at 633 nm, from ε∞ in a finite field, with that spectrum's dispersion.", "check_against_measurements": {"summary": "Against measurements on dense films and bulk glasses of oxides and oxynitrides, this method's mean error, and its root-mean-square error in a change, were: density 1% low and 5% (45 cases); Young's modulus 18% low and 21% (29 cases); index 1% high and 3% (34 cases); dielectric constant κ 3% low and 37% (76 cases); Tauc gap 13% low and 23% (31 cases, and 1 with no value). Over amorphous materials of all sorts, they were 1% high and 2% for 50 bond lengths, and 1% high and 13% for 53 coordination numbers. No formation energy or thermal conductivity was compared.", "properties": {"density": {"bar": "met", "least_change_taken_as_resolved": "12%"}, "Young's modulus": {"bar": "missed, with an error in a change of 21% (23% among films), against a bar of 11% and 64% for predicting no change", "least_change_taken_as_resolved": "26%"}, "refractive index": {"bar": "missed, with an error in a change of 4.1% among films, against a bar of 3.5% and 19% for predicting no change", "least_change_taken_as_resolved": "7%"}, "dielectric constant κ": {"bar": "missed, with an error in a change of 37% (45% among films), against a bar of 15% and 90% for predicting no change", "least_change_taken_as_resolved": "45%"}, "Tauc gap": {"bar": "missed, with an error in a change of 23%, against a bar of 9% and 39% for predicting no change", "least_change_taken_as_resolved": "26%"}, "mean bond length": {"bar": "missed, with an error in a change of 2.7% among films, against a bar of 2% and 22% for predicting no change", "least_change_taken_as_resolved": "4%"}, "mean coordination number": {"bar": "missed, with an error in a change of 13% (15% among films), against a bar of 10% and 69% for predicting no change", "least_change_taken_as_resolved": "17%"}}}, "atoms_in_the_cell": {"Al": 20, "O": 62, "Si": 13, "Y": 4}, "density_g_per_cm3": 3.104, "youngs_modulus_gpa": 123.451, "mean_coordination": 4.514, "mean_bond_length_angstrom": 1.824, "formation_energy_ev_per_atom": -3.205, "static_dielectric_constant": 6.881, "refractive_index": 1.64, "tauc_gap_ev": 6.339, "bulk_modulus_gpa": 92.049, "shear_modulus_gpa": 48.356, "electronic_dielectric_constant": 2.651, "hse06_gap_between_levels_at_gamma_ev": 5.74, "failures": [], "structure_from_the_learned_potential": {"cubic_cell_side_angstrom": 10.649, "positions_angstrom": {"Al": [[6.264, 9.608, 0.585], [1.242, 3.512, 1.461], [6.617, 0.83, 8.82], [4.087, 4.944, 1.105], [9.362, 4.627, 0.688], [1.451, 8.658, 1.832], [1.283, 5.976, 3.867], [0.926, 0.737, 10.527], [6.534, 7.435, 6.869], [9.399, 4.859, 5.48], [1.783, 5.191, 6.504], [8.235, 8.918, 8.917], [7.854, 5.491, 8.3], [6.607, 3.365, 10.61], [4.021, 9.354, 2.213], [9.452, 1.464, 4.821], [1.94, 0.932, 2.973], [9.262, 9.788, 1.122], [7.72, 2.823, 6.792], [0.477, 8.563, 9.513]], "O": [[8.093, 1.778, 8.259], [1.333, 4.191, 3.269], [3.166, 5.989, 7.462], [10.591, 1.004, 9.014], [2.831, 3.785, 0.88], [10.464, 9.436, 2.459], [6.439, 5.717, 7.116], [8.633, 4.36, 6.994], [8.256, 5.414, 4.344], [9.418, 8.835, 10.226], [6.759, 4.593, 9.399], [5.112, 6.579, 4.772], [5.91, 1.876, 10.016], [8.713, 10.048, 7.707], [6.998, 9.985, 9.665], [10.136, 1.432, 6.577], [9.26, 5.293, 9.514], [3.339, 1.956, 3.08], [2.437, 9.923, 2.764], [9.273, 7.677, 3.836], [2.716, 5.748, 4.897], [5.871, 1.823, 3.073], [2.016, 0.198, 6.504], [6.838, 8.346, 5.368], [8.19, 3.132, 0.672], [7.784, 1.732, 5.447], [1.177, 7.163, 2.681], [0.899, 4.668, 8.039], [9.676, 0.845, 0.744], [0.566, 9.082, 7.87], [1.757, 3.454, 5.837], [5.457, 0.607, 7.572], [5.508, 8.099, 0.165], [3.718, 2.775, 7.638], [0.775, 1.575, 4.11], [3.94, 5.811, 2.581], [0.324, 5.724, 5.43], [5.336, 3.762, 1.025], [5.045, 7.949, 7.537], [3.177, 8.152, 1.169], [4.615, 1.537, 5.332], [4.104, 5.974, 10.323], [1.446, 1.617, 1.409], [2.403, 1.318, 9.717], [9.115, 10.301, 4.545], [5.189, 9.024, 3.472], [6.026, 3.112, 7.01], [0.754, 6.872, 9.605], [2.607, 8.281, 6.504], [3.169, 8.115, 9.19], [0.471, 4.517, 0.105], [8.641, 1.561, 3.045], [9.944, 3.314, 4.804], [8.923, 5.896, 1.774], [4.836, 10.491, 1.173], [1.09, 9.58, 0.221], [6.899, 7.143, 2.917], [10.154, 3.307, 1.863], [0.601, 9.001, 5.107], [7.874, 7.402, 8.13], [7.604, 9.801, 1.728], [4.635, 3.954, 4.351]], "Si": [[4.66, 2.38, 3.93], [9.432, 0.807, 7.887], [4.134, 5.471, 4.122], [6.0, 7.757, 4.113], [10.028, 9.072, 4.054], [1.402, 9.377, 6.51], [8.37, 6.486, 3.163], [0.889, 3.172, 4.507], [4.019, 7.596, 10.497], [4.891, 1.933, 6.882], [0.285, 5.379, 9.354], [3.502, 7.618, 7.648], [9.111, 2.1, 1.639]], "Y": [[4.889, 4.718, 8.188], [3.959, 1.866, 0.593], [1.655, 1.901, 7.671], [6.975, 0.215, 3.908]]}}, "structure_relaxed_by_dft": {"cubic_cell_side_angstrom": 10.641, "positions_angstrom": {"Al": [[6.262, 9.597, 0.59], [1.241, 3.509, 1.464], [6.606, 0.822, 8.815], [4.078, 4.94, 1.095], [9.358, 4.619, 0.681], [1.448, 8.65, 1.827], [1.276, 5.974, 3.859], [0.917, 0.737, 10.524], [6.543, 7.42, 6.863], [9.386, 4.857, 5.474], [1.789, 5.19, 6.492], [8.228, 8.903, 8.917], [7.853, 5.482, 8.297], [6.601, 3.359, 10.603], [4.015, 9.351, 2.219], [9.447, 1.465, 4.813], [1.932, 0.929, 2.972], [9.259, 9.778, 1.125], [7.713, 2.818, 6.787], [0.484, 8.555, 9.506]], "O": [[8.077, 1.768, 8.248], [1.333, 4.188, 3.265], [3.162, 5.992, 7.449], [10.574, 1.006, 9.011], [2.826, 3.779, 0.872], [10.456, 9.429, 2.46], [6.443, 5.703, 7.11], [8.632, 4.349, 6.993], [8.248, 5.404, 4.331], [9.414, 8.822, 10.223], [6.762, 4.584, 9.394], [5.109, 6.575, 4.77], [5.901, 1.872, 10.008], [8.707, 10.028, 7.702], [6.999, 9.976, 9.665], [10.121, 1.434, 6.569], [9.26, 5.282, 9.503], [3.328, 1.959, 3.079], [2.43, 9.915, 2.762], [9.262, 7.669, 3.838], [2.712, 5.749, 4.886], [5.868, 1.821, 3.076], [2.012, 0.221, 6.5], [6.841, 8.337, 5.368], [8.182, 3.121, 0.666], [7.773, 1.728, 5.443], [1.166, 7.148, 2.659], [0.91, 4.659, 8.027], [9.672, 0.843, 0.745], [0.578, 9.07, 7.863], [1.766, 3.454, 5.829], [5.433, 0.596, 7.579], [5.51, 8.088, 0.166], [3.709, 2.785, 7.648], [0.761, 1.57, 4.105], [3.94, 5.814, 2.568], [0.321, 5.719, 5.423], [5.33, 3.765, 1.019], [5.061, 7.936, 7.542], [3.171, 8.152, 1.166], [4.598, 1.544, 5.336], [4.089, 5.972, 10.308], [1.433, 1.617, 1.414], [2.392, 1.325, 9.717], [9.11, 10.293, 4.548], [5.183, 9.025, 3.478], [6.021, 3.1, 7.017], [0.765, 6.865, 9.599], [2.632, 8.3, 6.488], [3.171, 8.126, 9.177], [0.479, 4.508, 0.103], [8.64, 1.562, 3.049], [9.936, 3.315, 4.804], [8.912, 5.898, 1.756], [4.833, 10.478, 1.17], [1.085, 9.574, 0.224], [6.891, 7.147, 2.909], [10.144, 3.315, 1.861], [0.61, 8.987, 5.105], [7.882, 7.385, 8.128], [7.602, 9.796, 1.73], [4.629, 3.955, 4.344]], "Si": [[4.651, 2.378, 3.93], [9.421, 0.802, 7.88], [4.129, 5.473, 4.11], [5.995, 7.755, 4.113], [10.023, 9.063, 4.057], [1.414, 9.383, 6.504], [8.361, 6.482, 3.151], [0.891, 3.167, 4.504], [4.013, 7.596, 10.486], [4.875, 1.929, 6.888], [0.296, 5.37, 9.347], [3.512, 7.621, 7.636], [9.104, 2.101, 1.64]], "Y": [[4.883, 4.718, 8.188], [3.952, 1.858, 0.583], [1.644, 1.924, 7.68], [6.972, 0.213, 3.906]]}}, "run_times": ["melt and quench on the learned potential PET-MAD-S 1.6 (with VASP's single points, to correct its pressure), 6 runs (96 to 104 atoms): 2,570 to 10,517 s each on 4 vCPUs (AMD EPYC, Intel Xeon).", "r²SCAN+rVV10 relaxation in VASP, 6 runs (96 to 104 atoms): 221 to 573 s each on 16 vCPUs (AMD EPYC, Intel Xeon).", "r²SCAN response to a field in VASP, 4 runs (96 to 99 atoms): 1,222 to 1,649 s each on 16 vCPUs (AMD EPYC).", "r²SCAN+rVV10 force constants in VASP, 4 runs (96 to 99 atoms): 440 to 637 s each on 16 vCPUs (AMD EPYC, Intel Xeon).", "r²SCAN+rVV10 elastic constants in VASP, with no result: 882 s on 16 vCPUs (AMD EPYC).", "HSE06 levels in VASP, 4 runs (96 to 99 atoms): 152 to 448 s each on 16 vCPUs (AMD EPYC, Intel Xeon).", "r²SCAN optical spectrum in VASP, 4 runs (96 to 99 atoms): 514 to 757 s each on 16 vCPUs (AMD EPYC).", "r²SCAN+rVV10 elastic constants in VASP, 5 runs (96 to 104 atoms): 660 to 1,057 s each on 16 vCPUs (AMD EPYC)."]}